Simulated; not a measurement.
{"property": "how strain changes a hop's barrier", "host": "fcc Al", "formula": "Al", "defect": "Nb on a site of Al paired with a vacancy of Al", "symbol": "Nb_Al–v_Al", "method": "Plane-wave PAW DFT, in a supercell of 108 sites with 6×6×6 k-points, Methfessel–Paxton smearing of 0.2 eV and the defect's own symmetry, at 0 K and without vibrations, dispersion or spin–orbit coupling. The starts are the lowest form and the highest saddle of the lowest path for long-range travel that a search with elastic bands had found in r²SCAN, without strain and with an older build. That path keeps the vacancy within 4.0 Å of the guest. PBEsol relaxed the atoms to 0.005 eV/Å without strain, and to 0.01 at each strain of the series. The saddle, to twice those forces, came from a minimum-mode search on 2×2×2 k-points that tested its curvature and order once but not its ends, and was mostly followed by relaxations across that mode and our own Newton steps along it. r²SCAN and RPBE each moved the atoms again, without strain. Each method has its own lattice and elastic constants, and its cutoff's middle is 390 eV in PBEsol, 450 eV in r²SCAN and 390 eV in RPBE. Each relaxed cell was searched for lower electronic states of that symmetry. A strained one starts from the unstrained structure and magnetic order, so another form may come lower under strain. Dipoles come from the stress less the perfect supercell's, averaged over the defect's own symmetry.", "known_error": "This kind missed its check against measurements. The main methods missed five measured migration volumes, all small and four of them in metals, by 93% of their mean size on average, and one in its sign. PBEsol came within 15% on average of ten activation volumes of diffusion in Cu, Ag, Au and Al, but those are mostly the vacancy's formation. Five interstitials' anisotropies at rest in bcc metals came within 4% on average, though four were measured only as one range. No compound or saddle's anisotropy was checked. The k-mesh suits the barrier and the migration volume, in which its error mostly cancels, but is coarse for each state's own relaxation volume and dipole. ", "definitions": "Strain and stress are positive in tension. The conventional cell's a lies along x and its b in the plane of x and y, and tensors are listed as xx, yy, zz, yz, xz and xy. The elastic dipole is minus the formation energy's slope in the strain, with the atoms' chemical potentials fixed. The relaxation volume is that energy's slope in the pressure, where 1 Å³ is 6.24 meV/GPa. It's the crystal's change of volume at a fixed number of sites. An atom's listed neighbours are only its nearest, and may leave out bonds that are over about a tenth longer. So these volumes and the series leave out the new site that a vacancy's atom may take elsewhere, which its formation volume and enthalpy would include. The barrier is the saddle's energy over the lowest form's, which needn't lie beside it, and leaves out the defect's formation. The migration dipole is the saddle's less the mean over the lowest form's orientations, and a positive migration volume means that pressure raises the barrier. Under biaxial strain the crystal is a film on the named plane with a free face, and under uniaxial stress a bar along the named direction with free sides, both by linear elasticity. Slopes are for the printed orientation under each equivalent plane or direction. The series takes at each sign the one that lowers the energy most, as if the defect could turn, and does so for the form and the saddle separately, so it gives the easiest copy of this hop, which needn't be enough for long-range travel. The barrier's slopes hold only while a strain splits the lowest form's orientations by less than kT.", "notes": [], "host_crystal": {"space_group": "Fm-3m", "a_b_c_Å": {"PBEsol": [4.015, 4.015, 4.015], "r²SCAN": [3.994, 3.994, 3.994], "RPBE": [4.065, 4.065, 4.065]}, "volume_per_atom_Å3": {"PBEsol": 16.18, "r²SCAN": 15.93, "RPBE": 16.8}, "bulk_modulus_GPa": {"PBEsol": 82, "r²SCAN": 92, "RPBE": 76}, "elastic_constants_in_PBEsol_GPa": {"C11": 118, "C12": 64, "C44": 36}}, "lowest_form": {"structure_in_PBEsol": {"point_group_within_0.04_Å": "4mm", "in_words": "One Nb has 12 Al at 2.80 to 2.83 Å, and lies on a site of Al, which in the perfect crystal has 12 neighbours at a mean 2.84 Å. A site of Al, which in the perfect crystal has 12 neighbours at a mean 2.84 Å, is empty, with 12 Al at 2.78 to 2.80 Å from its middle.", "nearest_atoms_Å": ["Nb 1.99 0.00 0.00", "Al -3.95 1.98 0.00", "Al -3.95 0.00 1.98", "Al -3.95 -1.98 0.00", "Al -3.95 0.00 -1.98", "Al 0.00 1.97 0.00", "Al 0.00 0.00 1.97", "Al -1.99 1.98 1.98", "Al 0.00 -1.97 0.00", "Al 0.00 0.00 -1.97", "Al -1.99 -1.98 1.98", "Al -1.99 1.98 -1.98", "Al -1.99 -1.98 -1.98", "Al 2.02 1.99 1.99", "Al 2.02 -1.99 1.99", "Al 2.02 1.99 -1.99", "Al 2.02 -1.99 -1.99", "Al 4.01 1.98 0.00", "Al 4.01 0.00 1.98", "Al 4.01 -1.98 0.00"]}, "Bader_charges_and_volumes_in_PBEsol": "Nb -0.38 e and 20.2 Å³", "elastic_dipole_eV": {"PBEsol": [-4.0, -2.4, -2.4, 0.0, 0.0, 0.0], "r²SCAN": [-3.0, -0.3, -0.3, 0.0, 0.0, 0.0], "RPBE": [-3.6, -2.2, -2.2, 0.0, 0.0, 0.0]}, "relaxation_volume_Å3": {"PBEsol": -5.8, "r²SCAN": -2.1, "RPBE": -5.6}}, "saddle": {"structure_in_PBEsol": {"point_group_within_0.04_Å": "mmm", "in_words": "One Nb lies between the sites, with 4 Al at 2.64 Å. A site of Al, which in the perfect crystal has 12 neighbours at a mean 2.84 Å, is empty, with 7 Al at 2.65 to 2.81 Å and 4 Al at 3.00 Å from its middle. A second has the same distances.", "nearest_atoms_Å": ["Nb 0.00 0.00 0.00", "Al 1.02 -1.02 2.22", "Al -1.02 1.02 2.22", "Al 1.02 -1.02 -2.22", "Al -1.02 1.02 -2.22", "Al -2.84 0.91 0.00", "Al -0.91 2.84 0.00", "Al 2.84 -0.91 0.00", "Al 0.91 -2.84 0.00", "Al -2.94 -1.01 1.97", "Al 1.01 2.94 1.97", "Al 2.94 1.01 1.97", "Al -1.01 -2.94 1.97", "Al -2.94 -1.01 -1.97", "Al 1.01 2.94 -1.97", "Al 2.94 1.01 -1.97", "Al -1.01 -2.94 -1.97", "Al 2.99 2.99 0.00", "Al -2.99 -2.99 0.00"]}, "Bader_charges_and_volumes_in_PBEsol": "Nb -0.43 e and 23.9 Å³", "elastic_dipole_eV": {"PBEsol": [-5.8, -5.8, 3.7, 0.0, 0.0, 1.1], "r²SCAN": [-4.9, -4.9, 5.2, 0.0, 0.0, 1.2], "RPBE": [-5.2, -5.2, 4.0, 0.0, 0.0, 1.1]}, "relaxation_volume_Å3": {"PBEsol": -5.2, "r²SCAN": -2.7, "RPBE": -4.6}}, "hop": {"largest_moves_between_its_ends": "Nb by (2.0, 2.0, 0.0) Å", "barrier_eV": {"PBEsol": 2.0, "r²SCAN": 2.09, "RPBE": 1.91}, "migration_dipole_eV": {"PBEsol": [-2.9, -2.9, 6.6, 0.0, 0.0, 1.1], "r²SCAN": [-3.7, -3.7, 6.4, 0.0, 0.0, 1.2], "RPBE": [-2.6, -2.6, 6.6, 0.0, 0.0, 1.1]}, "migration_volume_Å3": {"PBEsol": 0.6, "r²SCAN": -0.6, "RPBE": 1.0}, "slopes_of_the_barrier": {"meV_per_%_of_biaxial_strain": {"(1 1 1), (1 1 -1)": {"PBEsol": 10, "r²SCAN": 18, "RPBE": 9}, "(1 -1 -1), (1 -1 1)": {"PBEsol": -17, "r²SCAN": -10, "RPBE": -19}}, "meV_per_%_of_strain_under_uniaxial_stress": {"[1 0 0], [0 1 0]": {"PBEsol": 42, "r²SCAN": 46, "RPBE": 40}, "[0 0 1]": {"PBEsol": -87, "r²SCAN": -88, "RPBE": -85}}}, "classical_rates_with_an_assumed_prefactor_of_1e13_per_s": {"at_400_°C": {"log10_of_hops_per_s": {"PBEsol": -2.0, "r²SCAN": -2.6, "RPBE": -1.3}, "factor_at_1_GPa_of_pressure": {"PBEsol": 0.94, "r²SCAN": 1.1, "RPBE": 0.9}, "range_of_the_methods_in_decades": 1.3}}}, "agreement_of_the_methods": "Each of the defect's volumes and slopes has 3 methods. Of the 7 that aren't close to zero, they differ on the sign of 1 (the migration volume), and their range is a median 49% of the largest size.", "series_in_PBEsol": {"hydrostatic_pressure": {"volume_change_%": [-1.5, 0.0, 1.5], "pressure_GPa": [1.28, 0.0, -1.19], "lowest_form": {"mean_distance_from_Nb_to_its_12_nearest_Al_Å": [2.805, 2.815, 2.825], "mean_distance_from_an_empty_site_of_Al_to_its_neighbours_Å": [2.776, 2.792, 2.808]}, "saddle": {"mean_distance_from_Nb_to_its_4_nearest_Al_Å": [2.633, 2.644, 2.654], "mean_distance_from_an_empty_site_of_Al_to_its_neighbours_less_any_that_has_left_its_site_Å": [2.82, 2.833, 2.846]}, "barrier_eV": [2.006, 2.002, 1.996]}, "biaxial_strain_on_(1 1 1)_unless_another_is_named": {"strain_%": [-2.0, -1.0, 0.0, 1.0, 2.0], "stress_GPa": [-3.16, -1.48, 0.0, 1.28, 2.36], "volume_change_per_unit_strain": 1.12, "lowest_form": {"mean_distance_from_Nb_to_its_12_nearest_Al_Å": [2.795, 2.806, 2.815, 2.823, 2.828], "mean_distance_from_an_empty_site_of_Al_to_its_neighbours_Å": [2.767, 2.78, 2.792, 2.803, 2.812]}, "saddle": {"plane": ["(1 1 1)", "(1 1 1)", null, "(1 -1 -1)", "(1 -1 -1)"], "mean_distance_from_Nb_to_its_4_nearest_Al_Å": [2.622, 2.632, 2.644, 2.648, 2.654], "mean_distance_from_an_empty_site_of_Al_to_its_neighbours_less_any_that_has_left_its_site_Å": [2.813, 2.822, 2.833, 2.842, 2.851]}, "barrier_eV": [1.966, 1.991, 2.002, 1.986, 1.968]}, "uniaxial_stress_along_[1 0 0]_unless_another_is_named": {"strain_%": [-1.0, 0.0, 1.0], "stress_GPa": [-0.74, 0.0, 0.73], "volume_change_per_unit_strain": 0.3, "lowest_form": {"direction": ["[1 0 0]", null, "[0 1 0]"], "mean_distance_from_Nb_to_its_12_nearest_Al_Å": [2.813, 2.815, 2.817], "mean_distance_from_an_empty_site_of_Al_to_its_neighbours_Å": [2.788, 2.792, 2.794]}, "saddle": {"direction": ["[1 0 0]", null, "[0 0 1]"], "mean_distance_from_Nb_to_its_4_nearest_Al_Å": [2.644, 2.644, 2.652], "mean_distance_from_an_empty_site_of_Al_to_its_neighbours_less_any_that_has_left_its_site_Å": [2.83, 2.833, 2.837]}, "barrier_eV": [1.975, 2.002, 1.922]}}, "run_times": ["PBEsol relaxation and search for lower states of the perfect supercell, in the DFT code (108 atoms): 37 s on 16 vCPUs (AMD EPYC).", "PBEsol relaxation and search for lower states, in the DFT code (107 atoms): 351 s on 16 vCPUs (Intel Xeon).", "PBEsol relaxations and searches for lower states under strain of the perfect supercell, in the DFT code, 6 runs (108 atoms): 57 to 175 s each on 16 vCPUs (AMD EPYC).", "PBEsol relaxations and searches for lower states under strain, in the DFT code, 2 runs (107 atoms): 354 to 660 s each on 16 vCPUs (AMD EPYC, Intel Xeon).", "PBEsol relaxations and searches for lower states under strain, in the DFT code, in which at least one calculation stopped for want of memory (107 atoms): 176 s on 16 vCPUs (AMD EPYC).", "PBEsol relaxations and searches for lower states under strain, in the DFT code (107 atoms): 2,008 s on 32 vCPUs (Intel Xeon).", "PBEsol saddle search, in the DFT code (107 atoms): 135 s on 16 vCPUs (AMD EPYC).", "PBEsol saddle search and search for lower states, in the DFT code (107 atoms): 207 s on 16 vCPUs (AMD EPYC).", "PBEsol saddle searches and searches for lower states under strain, in the DFT code, 2 runs (107 atoms): 582 to 1,142 s each on 16 vCPUs (AMD EPYC 9755, Intel Xeon).", "PBEsol saddle searches and searches for lower states under strain, in the DFT code, in which at least one calculation stopped for want of memory (107 atoms): 2,837 s on 16 vCPUs (Intel Xeon).", "PBEsol saddle searches and searches for lower states under strain, in the DFT code (107 atoms): 695 s on 32 vCPUs (AMD EPYC).", "r²SCAN relaxation and search for lower states of the perfect supercell, in the DFT code (108 atoms): 38 s on 16 vCPUs (AMD EPYC).", "r²SCAN relaxation and search for lower states, in the DFT code (107 atoms): 1,116 s on 16 vCPUs (Intel Xeon).", "r²SCAN saddle search and search for lower states, in the DFT code (107 atoms): 823 s on 16 vCPUs (AMD EPYC).", "RPBE relaxation and search for lower states of the perfect supercell, in the DFT code (108 atoms): 37 s on 16 vCPUs (AMD EPYC).", "RPBE relaxation and search for lower states, in the DFT code (107 atoms): 417 s on 16 vCPUs (Intel Xeon).", "RPBE saddle search and search for lower states, in the DFT code (107 atoms): 475 s on 16 vCPUs (Intel Xeon)."]}